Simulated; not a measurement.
{"formula": "Y3Fe7Cu2", "space_group": "R-3m", "property": "magnetic ground state among collinear orders", "method": {"name": "r²SCAN", "program": "dft", "known_error": "On metals of V to Ni other than oxides and halides in our tests, it told rightly whether a magnet has a net moment or is an antiferromagnet in 82 of 96, made strong magnets' net moments 14% too large on average, and gave moments to 13 of 22 that have no magnetic order. Its competing phases and elements may have used any of our builds. Put on one zero, their energies agreed within 0.13 meV per atom in nine of ten, but about one magnetic run in fifty ended in another state."}, "notes": ["The moments are spins alone, and a site's is that within a sphere whose radius is about 0.4 of its atom's shortest bond.", "A label such as Y1 counts that element's sites, in the structure's order.", "Moments that are too large can reverse the polarisation's sign, as they do in iron.", "r²SCAN puts the magnetic metals Cr, Fe and Co too low in energy beside many of their compounds, so one that has been made can seem unstable, most of all where that element is among its competing phases.", "In our tests r²SCAN made most magnetic metals' net moments too large, a few by over half. A weak moment can be several times too large, and even a large one may not be real."], "caution": "Some of these results are doubtful; see the notes after them.", "structure": {"cell": {"a": 5.107, "c": 25.104}, "sites": [["Y", "3a", 0, 0, 0], ["Y", "6c", 0, 0, 0.1415], ["Fe", "3b", 0, 0, 0.5], ["Fe", "18h", 0.1686, 0.8314, 0.2505], ["Cu", "6c", 0, 0, 0.3321]], "relaxed_in": "r²SCAN", "starting_structure": "a calculated one from the Alexandria database"}, "values": {"magnetic_order": "ferromagnetic", "kind_of_order_is_decided_in_this_method": false, "net_moment_μB_per_formula_unit": 15.04, "magnetisation_T": 0.93, "site_moments_μB": {"Y1": -0.29, "Y2": -0.47, "Fe1": 2.6, "Fe2": 2.69, "Cu": 0.07}, "spin_polarisation_at_fermi_level_percent": -45, "list_of_orders": [{"order": "parallel spins", "energy_meV_per_magnetic_atom": 0}, {"order": "spins opposed in none of the Fe2–Fe2 pairs at 2.52 Å, none of the Fe1–Fe2 pairs at 2.56 Å, none of the Fe2–Fe2 pairs at 2.58 Å and all at 4.16 Å", "energy_meV_per_magnetic_atom": 2.5}, {"order": "spins opposed in none of the Fe2–Fe2 pairs at 2.52 Å, none of the Fe1–Fe2 pairs at 2.56 Å, 2/3 of the Fe2–Fe2 pairs at 2.58 Å and 1/3 at 4.16 Å", "energy_meV_per_magnetic_atom": 77}]}, "ground_state": {"method": "r²SCAN", "program": "dft", "energy_above_hull_meV_per_atom": 104}, "notes_on_the_results": {"notes": ["By their coarse meshes of k-points, the list's energies can be several meV off.", "The polarisation is averaged over about 0.1 eV, and is negative since it favours the minority spin.", "The magnetic order is undecided, since the lowest states are too close to rank with confidence. One of them has opposed spins and no net moment, and the values are for another. The opposed moments on Y are too small to count in the order's name, and over 0.5 μB they would make it ferrimagnetic.", "This is the lowest state found from 22 collinear starts. The list's distances and energies, per Fe, are from rougher runs with fewer k-points, on the structure relaxed from parallel spins. With the two compared states relaxed and with the full k-points, the best other state lies 0.7 meV per Fe higher. The list leaves out further states, from +104 up."]}}